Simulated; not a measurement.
{"material": "amorphous Sr₀.₇Ge₀.₃O₁.₃ on Si", "family": "amorphous insulators on silicon, germanium and other cubic channels", "design": {"channel": "Si", "host": "Sr", "guest": "Ge", "share": 0.3, "nitrogen": 0}, "what": "one periodic stack of amorphous Sr₀.₇Ge₀.₃O₁.₃ and Si(001), with two interfaces", "formula": "Sr35Ge15O81Si88", "method": "A stack is periodic, with two abrupt interfaces on Si(001), and has no native oxide, interlayer, hydrogen or fixed charge. The insulator has just enough extra anions to take the electrons of the faces' cut bonds. The insulator was melted and quenched between the faces by the learned potential PET-MAD, with every mass set to 25 u, under restraints that keep the channel whole, its back bonds free of anions, the anions apart and the film unpolarised. Then r²SCAN relaxed it for up to about eight steps at one k-point, with the channel's inner planes held, and lined up the two sides by the potentials at their atoms. The insulator's edges are medians over 6 cells of the glass alone, which PET-MAD quenched and r²SCAN relaxed. They are from PBE0 with 1/ε∞ of exact exchange, in one snapshot of PET-MAD's zero-point and 300 K vibrations. The channel's edges are HSE06's at r²SCAN's lattice, with the valence edge raised as spin–orbit coupling raises r²SCAN's. The code is our DFT code, but for the channel's lattice and spin–orbit shift and the glass's ε∞, which are VASP's.", "check_against_measurements": {"summary": "This method failed its check, against internal photoemission from one group on 12 channels and photoemission from seven groups on silicon. Between channels, a change in the insulator's conduction edge over the channel's valence edge was 0.68 eV off (root mean square), where 0.5 was allowed and predicting no change gives 0.70. A change of insulator was 0.69 eV off for electrons, against 0.64, and 0.87 for holes, against 0.92. Without silica, both were about twice as far off as predicting no change. Against internal photoemission, the conduction edges of insulators other than silica lay 0.5 eV too low on silicon, on average, and 0.5 eV too high on germanium. Barriers for holes were 0.7 eV too high on average, and Al₂O₃'s and HfO₂'s on silicon 0.9 to 2.3 eV too high. Nine of the alloy channels weren't compared, SiGe among them. The channel's gap, which the barrier for electrons subtracts, is unchecked, as are the density, the permittivity and the bonds.", "properties": {}}, "caveats": ["The potential feels no long-range field, and it sets where the ions near the interface end up, and so the interface's dipole. Melting eight pairs again in r²SCAN moved their mean barriers by up to 0.7 eV, and the standard errors leave that out.", "A stack has a gap if r²SCAN gives it over 0.3 eV at its one k-point. The others are averaged in, and the mean is unsound if they are the majority.", "By our own rule, a cell is partly crystallised if its cations' strongest Bragg peak is over half a perfect crystal's. Glassy ones have 0.15 to 0.4 of it, and some lie between.", "The hybrid's gaps of these glasses can miss those of real films by about 2 eV either way. Silica's is 9.9 eV against a measured 8.9 (Afanas'ev and Stesmans, 2000)."], "this_stack": {"electron_barrier_ev": 1.749, "hole_barrier_ev": 2.293, "r2scan_gap_at_one_k_point_ev": 0.521}, "mean_of_all_stacks": {"electron_barrier_ev": 0.93, "hole_barrier_ev": 3.112, "percent_with_a_gap": 80.0}, "partly_crystallised": false, "strongest_bragg_peak_of_the_cations": 0.219, "mean_atom_of_the_channel_faces": {"bonds_to_insulator_anions": 2.0, "bonds_to_insulator_cations": 0.0, "bonds_along_the_face": 0.0, "share_with_under_four_bonds": 0.0}, "largest_force_left_ev_angstrom": 0.209, "quench_ps": 13.8, "structure_from_learned_potential": {"lattice_angstrom": [[10.88, 0.0, 0.0], [0.0, 10.88, 0.0], [0.0, 0.0, 34.872]], "sites_fractional": [["Si", 0.0131, 0.0198, 0.3855], ["Si", 0.2252, 0.2256, 0.3968], ["Si", 0.9572, 0.4865, 0.3942], ["Si", 0.2636, 0.7621, 0.3891], ["Si", 0.4724, 0.9724, 0.397], ["Si", 0.7675, 0.2583, 0.3898], ["Si", 0.5212, 0.5118, 0.3915], ["Si", 0.7275, 0.7236, 0.391], ["Si", 0.1222, 0.3799, 0.3579], ["Si", 0.3731, 0.1235, 0.3551], ["Si", 0.1277, 0.8756, 0.3489], ["Si", 0.3779, 0.6211, 0.352], ["Si", 0.626, 0.3717, 0.3507], ["Si", 0.8735, 0.1267, 0.3478], ["Si", 0.6196, 0.8746, 0.3547], ["Si", 0.8688, 0.6244, 0.35], ["Si", 0.0039, 0.2564, 0.313], ["Si", 0.253, 0.0032, 0.3119], ["Si", 0.9992, 0.7491, 0.3123], ["Si", 0.2472, 0.4979, 0.3146], ["Si", 0.4973, 0.2467, 0.3136], ["Si", 0.7452, 0.9962, 0.313], ["Si", 0.4998, 0.7496, 0.3128], ["Si", 0.7479, 0.4972, 0.3111], ["Si", 0.125, 0.125, 0.273], ["Si", 0.375, 0.375, 0.273], ["Si", 0.125, 0.625, 0.273], ["Si", 0.375, 0.875, 0.273], ["Si", 0.625, 0.125, 0.273], ["Si", 0.875, 0.375, 0.273], ["Si", 0.625, 0.625, 0.273], ["Si", 0.875, 0.875, 0.273], ["Si", 0.0, 0.0, 0.234], ["Si", 0.25, 0.25, 0.234], ["Si", 0.0, 0.5, 0.234], ["Si", 0.25, 0.75, 0.234], ["Si", 0.5, 0.0, 0.234], ["Si", 0.75, 0.25, 0.234], ["Si", 0.5, 0.5, 0.234], ["Si", 0.75, 0.75, 0.234], ["Si", 0.125, 0.375, 0.195], ["Si", 0.375, 0.125, 0.195], ["Si", 0.125, 0.875, 0.195], ["Si", 0.375, 0.625, 0.195], ["Si", 0.625, 0.375, 0.195], ["Si", 0.875, 0.125, 0.195], ["Si", 0.625, 0.875, 0.195], ["Si", 0.875, 0.625, 0.195], ["Si", 0.0, 0.25, 0.156], ["Si", 0.25, 0.0, 0.156], ["Si", 0.0, 0.75, 0.156], ["Si", 0.25, 0.5, 0.156], ["Si", 0.5, 0.25, 0.156], ["Si", 0.75, 0.0, 0.156], ["Si", 0.5, 0.75, 0.156], ["Si", 0.75, 0.5, 0.156], ["Si", 0.125, 0.125, 0.117], ["Si", 0.375, 0.375, 0.117], ["Si", 0.125, 0.625, 0.117], ["Si", 0.375, 0.875, 0.117], ["Si", 0.625, 0.125, 0.117], ["Si", 0.875, 0.375, 0.117], ["Si", 0.625, 0.625, 0.117], ["Si", 0.875, 0.875, 0.117], ["Si", 0.9997, 0.0001, 0.0774], ["Si", 0.2474, 0.2514, 0.0787], ["Si", 0.9979, 0.5023, 0.0766], ["Si", 0.2493, 0.7512, 0.0762], ["Si", 0.5011, 0.9978, 0.0774], ["Si", 0.751, 0.2499, 0.077], ["Si", 0.5005, 0.5013, 0.0785], ["Si", 0.7518, 0.7484, 0.0772], ["Si", 0.1249, 0.3771, 0.0387], ["Si", 0.3716, 0.1236, 0.0407], ["Si", 0.1235, 0.8776, 0.0365], ["Si", 0.3773, 0.6238, 0.0381], ["Si", 0.6296, 0.3818, 0.0392], ["Si", 0.8746, 0.124, 0.0373], ["Si", 0.6279, 0.8742, 0.0379], ["Si", 0.8741, 0.6248, 0.0356], ["Si", 0.0163, 0.2372, 0.9997], ["Si", 0.2297, 0.027, 0.9982], ["Si", 0.9804, 0.7697, 0.9968], ["Si", 0.272, 0.4769, 0.9995], ["Si", 0.485, 0.2666, 0.0057], ["Si", 0.77, 0.9786, 0.9973], ["Si", 0.5208, 0.7309, 0.9993], ["Si", 0.7295, 0.5199, 0.9949], ["O", 0.3329, 0.9121, 0.8731], ["O", 0.221, 0.2622, 0.8727], ["Ge", 0.663, 0.0032, 0.8088], ["O", 0.709, 0.5453, 0.8394], ["Ge", 0.6563, 0.6945, 0.5212], ["Ge", 0.4626, 0.8397, 0.8534], ["Sr", 0.6239, 0.6094, 0.9063], ["O", 0.724, 0.0236, 0.9554], ["O", 0.4086, 0.9605, 0.6929], ["O", 0.8482, 0.4064, 0.5733], ["Sr", 0.0569, 0.304, 0.8143], ["Sr", 0.924, 0.8558, 0.7545], ["O", 0.9724, 0.1994, 0.5139], ["Sr", 0.3293, 0.5196, 0.8482], ["Sr", 0.1157, 0.8112, 0.8473], ["O", 0.1408, 0.0836, 0.698], ["Sr", 0.1779, 0.6237, 0.7479], ["Sr", 0.2557, 0.7525, 0.9385], ["O", 0.1276, 0.8109, 0.7778], ["Sr", 0.998, 0.2457, 0.6953], ["O", 0.4661, 0.3561, 0.8025], ["Sr", 0.1879, 0.298, 0.5053], ["Sr", 0.5042, 0.2437, 0.4536], ["O", 0.4992, 0.4579, 0.8881], ["Sr", 0.161, 0.0143, 0.6284], ["Sr", 0.372, 0.1349, 0.8384], ["O", 0.7571, 0.0071, 0.8501], ["O", 0.5232, 0.0193, 0.4374], ["O", 0.5007, 0.6956, 0.5284], ["Sr", 0.3921, 0.006, 0.5315], ["Ge", 0.2054, 0.383, 0.6235], ["O", 0.2238, 0.4441, 0.7873], ["O", 0.1901, 0.0519, 0.5098], ["O", 0.9629, 0.63, 0.7148], ["O", 0.2869, 0.1898, 0.7712], ["O", 0.8734, 0.3615, 0.4005], ["O", 0.0096, 0.6143, 0.5869], ["Sr", 0.2331, 0.9705, 0.746], ["Ge", 0.8764, 0.5342, 0.7458], ["O", 0.6476, 0.1413, 0.7838], ["O", 0.2895, 0.2461, 0.6306], ["O", 0.9436, 0.5422, 0.4371], ["Ge", 0.8655, 0.5824, 0.8379], ["O", 0.2756, 0.9884, 0.9562], ["Sr", 0.4003, 0.6937, 0.5887], ["O", 0.1132, 0.3631, 0.5806], ["O", 0.765, 0.4702, 0.9528], ["O", 0.9659, 0.4661, 0.8495], ["O", 0.1245, 0.134, 0.9884], ["O", 0.5382, 0.2112, 0.9665], ["O", 0.586, 0.8283, 0.8859], ["O", 0.9263, 0.3837, 0.7518], ["O", 0.6261, 0.6289, 0.9849], ["O", 0.7463, 0.5919, 0.4908], ["O", 0.5818, 0.4194, 0.5671], ["Sr", 0.7679, 0.9817, 0.4634], ["Sr", 0.5046, 0.3492, 0.635], ["Ge", 0.716, 0.4947, 0.5866], ["O", 0.1852, 0.7142, 0.4239], ["Sr", 0.1162, 0.8836, 0.4609], ["O", 0.5018, 0.7625, 0.6474], ["Sr", 0.4984, 0.0026, 0.9317], ["O", 0.5285, 0.7596, 0.7248], ["Ge", 0.4176, 0.7955, 0.6896], ["O", 0.9914, 0.9764, 0.8799], ["O", 0.7211, 0.645, 0.5686], ["O", 0.2674, 0.7386, 0.6944], ["O", 0.9667, 0.2791, 0.9583], ["O", 0.9737, 0.0764, 0.8023], ["O", 0.3528, 0.9233, 0.591], ["Ge", 0.3404, 0.3451, 0.7708], ["O", 0.5788, 0.1751, 0.5871], ["O", 0.5661, 0.1927, 0.6863], ["Sr", 0.6307, 0.3274, 0.846], ["O", 0.6742, 0.2381, 0.5123], ["O", 0.0152, 0.0346, 0.576], ["O", 0.1031, 0.4129, 0.6613], ["O", 0.7855, 0.765, 0.4316], ["Ge", 0.8853, 0.6739, 0.4686], ["Sr", 0.8402, 0.363, 0.4837], ["Sr", 0.617, 0.3263, 0.7396], ["O", 0.6229, 0.62, 0.3998], ["Sr", 0.8139, 0.8691, 0.9067], ["O", 0.3984, 0.3823, 0.7254], ["O", 0.5088, 0.955, 0.8179], ["O", 0.4799, 0.441, 0.4283], ["Sr", 0.0941, 0.1462, 0.9141], ["O", 0.8949, 0.7019, 0.8704], ["O", 0.3778, 0.3681, 0.9921], ["Ge", 0.8649, 0.9524, 0.6504], ["O", 0.7947, 0.8974, 0.6933], ["O", 0.9896, 0.8527, 0.6397], ["O", 0.2721, 0.2584, 0.4388], ["Sr", 0.6944, 0.6809, 0.6769], ["O", 0.5271, 0.1758, 0.8849], ["O", 0.8932, 0.2118, 0.8729], ["Sr", 0.8926, 0.8171, 0.5667], ["O", 0.6852, 0.4959, 0.6353], ["Sr", 0.7487, 0.2435, 0.9357], ["Sr", 0.6156, 0.6805, 0.7843], ["Sr", 0.0839, 0.6459, 0.6522], ["O", 0.2293, 0.5197, 0.9579], ["O", 0.7193, 0.8398, 0.5168], ["O", 0.4183, 0.2405, 0.5236], ["Sr", 0.5338, 0.9923, 0.6263], ["O", 0.8725, 0.872, 0.9846], ["O", 0.7233, 0.2052, 0.4302], ["O", 0.7187, 0.8872, 0.7789], ["O", 0.3079, 0.5062, 0.6177], ["Sr", 0.6174, 0.9996, 0.7219], ["O", 0.0332, 0.7222, 0.9568], ["O", 0.9016, 0.1103, 0.6506], ["Sr", 0.8298, 0.1641, 0.5838], ["O", 0.9582, 0.9327, 0.5066], ["O", 0.4397, 0.705, 0.8277], ["O", 0.1208, 0.1159, 0.4007], ["Sr", 0.3886, 0.3164, 0.9206], ["O", 0.7181, 0.5392, 0.7345], ["O", 0.8878, 0.6338, 0.7884], ["O", 0.4669, 0.7849, 0.9603], ["O", 0.7562, 0.9408, 0.6126], ["O", 0.0218, 0.4632, 0.5145], ["O", 0.9515, 0.9638, 0.4228], ["Ge", 0.0032, 0.4748, 0.5632], ["Sr", 0.3384, 0.1864, 0.6957], ["Ge", 0.036, 0.0575, 0.5268], ["O", 0.1914, 0.6463, 0.8828], ["Ge", 0.9091, 0.0736, 0.8477], ["O", 0.3617, 0.8709, 0.4043], ["Sr", 0.0362, 0.5324, 0.9158], ["Ge", 0.5608, 0.2674, 0.5459]]}, "structure_after_r2scan": {"lattice_angstrom": [[10.88, 0.0, 0.0], [0.0, 10.88, 0.0], [0.0, 0.0, 34.872]], "sites_fractional": [["Si", 0.0133, 0.0223, 0.3875], ["Si", 0.2275, 0.227, 0.3966], ["Si", 0.9555, 0.4875, 0.3939], ["Si", 0.2675, 0.7608, 0.3901], ["Si", 0.4757, 0.9712, 0.397], ["Si", 0.7693, 0.2578, 0.3895], ["Si", 0.5223, 0.5113, 0.3918], ["Si", 0.7263, 0.7247, 0.3908], ["Si", 0.1237, 0.3824, 0.358], ["Si", 0.3749, 0.1232, 0.3552], ["Si", 0.1271, 0.8756, 0.35], ["Si", 0.3788, 0.6205, 0.3512], ["Si", 0.6267, 0.3709, 0.3501], ["Si", 0.8741, 0.1248, 0.3473], ["Si", 0.6209, 0.8757, 0.354], ["Si", 0.8696, 0.6268, 0.3498], ["Si", 0.0049, 0.2571, 0.3136], ["Si", 0.2528, 0.0024, 0.313], ["Si", 0.0005, 0.7504, 0.3124], ["Si", 0.2475, 0.4981, 0.3143], ["Si", 0.4972, 0.2462, 0.3135], ["Si", 0.7457, 0.9961, 0.3126], ["Si", 0.5007, 0.7499, 0.3131], ["Si", 0.7488, 0.4981, 0.3116], ["Si", 0.125, 0.125, 0.273], ["Si", 0.375, 0.375, 0.273], ["Si", 0.125, 0.625, 0.273], ["Si", 0.375, 0.875, 0.273], ["Si", 0.625, 0.125, 0.273], ["Si", 0.875, 0.375, 0.273], ["Si", 0.625, 0.625, 0.273], ["Si", 0.875, 0.875, 0.273], ["Si", 0.0, 0.0, 0.234], ["Si", 0.25, 0.25, 0.234], ["Si", 0.0, 0.5, 0.234], ["Si", 0.25, 0.75, 0.234], ["Si", 0.5, 0.0, 0.234], ["Si", 0.75, 0.25, 0.234], ["Si", 0.5, 0.5, 0.234], ["Si", 0.75, 0.75, 0.234], ["Si", 0.125, 0.375, 0.195], ["Si", 0.375, 0.125, 0.195], ["Si", 0.125, 0.875, 0.195], ["Si", 0.375, 0.625, 0.195], ["Si", 0.625, 0.375, 0.195], ["Si", 0.875, 0.125, 0.195], ["Si", 0.625, 0.875, 0.195], ["Si", 0.875, 0.625, 0.195], ["Si", 0.0, 0.25, 0.156], ["Si", 0.25, 0.0, 0.156], ["Si", 0.0, 0.75, 0.156], ["Si", 0.25, 0.5, 0.156], ["Si", 0.5, 0.25, 0.156], ["Si", 0.75, 0.0, 0.156], ["Si", 0.5, 0.75, 0.156], ["Si", 0.75, 0.5, 0.156], ["Si", 0.125, 0.125, 0.117], ["Si", 0.375, 0.375, 0.117], ["Si", 0.125, 0.625, 0.117], ["Si", 0.375, 0.875, 0.117], ["Si", 0.625, 0.125, 0.117], ["Si", 0.875, 0.375, 0.117], ["Si", 0.625, 0.625, 0.117], ["Si", 0.875, 0.875, 0.117], ["Si", 0.0005, 0.9996, 0.0773], ["Si", 0.2479, 0.2504, 0.079], ["Si", 0.9989, 0.5014, 0.0771], ["Si", 0.2495, 0.7511, 0.0766], ["Si", 0.5016, 0.9975, 0.0778], ["Si", 0.752, 0.2488, 0.0774], ["Si", 0.501, 0.5012, 0.0787], ["Si", 0.7515, 0.7487, 0.0773], ["Si", 0.1254, 0.3762, 0.0392], ["Si", 0.3723, 0.1224, 0.0412], ["Si", 0.1248, 0.8769, 0.0365], ["Si", 0.3772, 0.6246, 0.0386], ["Si", 0.6311, 0.3806, 0.04], ["Si", 0.8753, 0.1238, 0.0372], ["Si", 0.6277, 0.8755, 0.0377], ["Si", 0.8755, 0.6245, 0.0365], ["Si", 0.0189, 0.236, 0.0001], ["Si", 0.2318, 0.0265, 0.9988], ["Si", 0.9803, 0.7687, 0.9976], ["Si", 0.2737, 0.4757, 0.0009], ["Si", 0.4859, 0.266, 0.0069], ["Si", 0.7721, 0.9777, 0.9975], ["Si", 0.5219, 0.7304, 0.9999], ["Si", 0.7316, 0.5191, 0.9965], ["O", 0.3468, 0.9259, 0.8693], ["O", 0.2322, 0.2681, 0.8731], ["Ge", 0.6824, 0.999, 0.8028], ["O", 0.7101, 0.5607, 0.8422], ["Ge", 0.6467, 0.6941, 0.52], ["Ge", 0.4764, 0.8501, 0.851], ["Sr", 0.6224, 0.6216, 0.9103], ["O", 0.7274, 0.0243, 0.9554], ["O", 0.4155, 0.9521, 0.6854], ["O", 0.8517, 0.3998, 0.5682], ["Sr", 0.071, 0.3201, 0.8164], ["Sr", 0.9275, 0.8202, 0.7466], ["O", 0.9873, 0.1901, 0.5142], ["Sr", 0.34, 0.5299, 0.8493], ["Sr", 0.1214, 0.8086, 0.847], ["O", 0.1397, 0.0857, 0.7007], ["Sr", 0.2156, 0.6382, 0.7451], ["Sr", 0.2556, 0.7492, 0.9418], ["O", 0.1267, 0.8082, 0.7768], ["Sr", 0.997, 0.2437, 0.6937], ["O", 0.4849, 0.3633, 0.801], ["Sr", 0.1994, 0.2824, 0.5058], ["Sr", 0.5065, 0.2391, 0.452], ["O", 0.5055, 0.4656, 0.8891], ["Sr", 0.1743, 0.9944, 0.6298], ["Sr", 0.3887, 0.142, 0.8396], ["O", 0.7807, 0.0065, 0.8429], ["O", 0.5264, 0.0144, 0.438], ["O", 0.49, 0.7065, 0.5256], ["Sr", 0.4001, 0.9606, 0.5227], ["Ge", 0.2093, 0.3663, 0.6222], ["O", 0.2409, 0.4595, 0.7876], ["O", 0.1934, 0.0258, 0.5072], ["O", 0.985, 0.6158, 0.7166], ["O", 0.2938, 0.2036, 0.7743], ["O", 0.8775, 0.359, 0.398], ["O", 0.012, 0.6036, 0.5849], ["Sr", 0.1802, 0.0146, 0.7616], ["Ge", 0.8889, 0.5242, 0.7458], ["O", 0.669, 0.132, 0.7756], ["O", 0.2884, 0.2276, 0.6312], ["O", 0.9326, 0.5404, 0.4369], ["Ge", 0.8673, 0.5915, 0.8384], ["O", 0.2801, 0.9873, 0.9568], ["Sr", 0.3949, 0.6787, 0.5876], ["O", 0.1173, 0.3512, 0.579], ["O", 0.7672, 0.4722, 0.9539], ["O", 0.9623, 0.4719, 0.8512], ["O", 0.1274, 0.1336, 0.9884], ["O", 0.5395, 0.2104, 0.9677], ["O", 0.5957, 0.8377, 0.8851], ["O", 0.9356, 0.3744, 0.7537], ["O", 0.627, 0.6269, 0.9873], ["O", 0.7338, 0.5912, 0.4891], ["O", 0.5883, 0.4028, 0.5596], ["Sr", 0.7654, 0.9899, 0.4665], ["Sr", 0.5078, 0.3306, 0.6319], ["Ge", 0.7151, 0.4819, 0.5815], ["O", 0.1945, 0.7063, 0.425], ["Sr", 0.0987, 0.8591, 0.4626], ["O", 0.5058, 0.7509, 0.6436], ["Sr", 0.503, 0.0027, 0.9325], ["O", 0.5098, 0.7369, 0.7224], ["Ge", 0.4146, 0.7893, 0.6844], ["O", 0.0051, 0.9805, 0.8785], ["O", 0.71, 0.6367, 0.5667], ["O", 0.2643, 0.7309, 0.6822], ["O", 0.9702, 0.2788, 0.9584], ["O", 0.0119, 0.0916, 0.803], ["O", 0.3552, 0.9044, 0.5858], ["Ge", 0.353, 0.3552, 0.7711], ["O", 0.5955, 0.1678, 0.5878], ["O", 0.566, 0.1895, 0.6864], ["Sr", 0.6418, 0.3432, 0.8488], ["O", 0.6935, 0.207, 0.5123], ["O", 0.0302, 0.0284, 0.5772], ["O", 0.1038, 0.4027, 0.6583], ["O", 0.783, 0.7673, 0.4316], ["Ge", 0.8722, 0.6707, 0.4684], ["Sr", 0.851, 0.3493, 0.4844], ["Sr", 0.6253, 0.3212, 0.738], ["O", 0.6234, 0.6198, 0.3993], ["Sr", 0.8209, 0.8787, 0.9044], ["O", 0.4046, 0.3817, 0.7246], ["O", 0.5286, 0.9645, 0.8164], ["O", 0.4804, 0.4402, 0.4284], ["Sr", 0.1024, 0.1493, 0.9143], ["O", 0.9082, 0.7165, 0.867], ["O", 0.3792, 0.3675, 0.9929], ["Ge", 0.8654, 0.9388, 0.6484], ["O", 0.7879, 0.8723, 0.6883], ["O", 0.9926, 0.8418, 0.6394], ["O", 0.2759, 0.2554, 0.4387], ["Sr", 0.6844, 0.661, 0.6734], ["O", 0.5419, 0.1852, 0.8863], ["O", 0.9055, 0.2153, 0.8708], ["Sr", 0.8921, 0.8041, 0.5653], ["O", 0.6861, 0.479, 0.6303], ["Sr", 0.749, 0.2453, 0.9376], ["Sr", 0.619, 0.6732, 0.7818], ["Sr", 0.0831, 0.6329, 0.6513], ["O", 0.2303, 0.5175, 0.959], ["O", 0.7104, 0.8395, 0.5171], ["O", 0.4342, 0.2106, 0.5212], ["Sr", 0.5381, 0.9712, 0.6191], ["O", 0.8727, 0.87, 0.9847], ["O", 0.7264, 0.2083, 0.4304], ["O", 0.7269, 0.8762, 0.7736], ["O", 0.3191, 0.4819, 0.6153], ["Sr", 0.6198, 0.9924, 0.7168], ["O", 0.0333, 0.7193, 0.9576], ["O", 0.8958, 0.097, 0.6526], ["Sr", 0.8408, 0.1535, 0.5836], ["O", 0.9509, 0.9289, 0.5092], ["O", 0.4485, 0.7141, 0.8262], ["O", 0.1189, 0.1226, 0.3991], ["Sr", 0.3954, 0.3217, 0.9214], ["O", 0.7329, 0.5311, 0.7311], ["O", 0.8832, 0.6271, 0.7874], ["O", 0.4726, 0.7791, 0.9592], ["O", 0.7641, 0.932, 0.6086], ["O", 0.0347, 0.4543, 0.5125], ["O", 0.9514, 0.9694, 0.4251], ["Ge", 0.0104, 0.4647, 0.5609], ["Sr", 0.3426, 0.1771, 0.6975], ["Ge", 0.0449, 0.0457, 0.5275], ["O", 0.1983, 0.6485, 0.8844], ["Ge", 0.9293, 0.0793, 0.8454], ["O", 0.3666, 0.8683, 0.4033], ["Sr", 0.0392, 0.5312, 0.9173], ["Ge", 0.5748, 0.2426, 0.5437]]}, "definitions": "The barrier for holes is the channel's valence edge less the insulator's, and that for electrons is the insulator's conduction edge less the channel's. By our own rule, the glass's valence edge passes over one filled level for every 20 anions, which in oxides usually puts it 0.2 to 0.7 eV under the highest, and with nitrogen can put it further. Its conduction edge passes over up to as many empty levels that are spread over fewer than ten atoms.", "run_times": ["r²SCAN and HSE06 on the channel's crystal in our DFT code (8 atoms): 26 s on 16 vCPUs (Intel Xeon).", "melt, quench and vibrations of the glass with PET-MAD, 6 runs (106 atoms): 2,012 to 3,571 s each on 4 vCPUs (AMD EPYC).", "r²SCAN relaxation of the glass in our DFT code, 6 runs (106 atoms): 217 to 893 s each on 16 vCPUs (AMD EPYC, Intel Xeon).", "levels of the glass in our DFT code, once with HSE06 and twice with dielectric-dependent PBE0, 6 runs (106 atoms): 427 to 616 s each on 16 vCPUs (AMD EPYC, Intel Xeon).", "melt and quench of the insulator on the channel with PET-MAD, 10 runs (219 atoms): 464 to 1,565 s each on 16 vCPUs (AMD EPYC, Intel Xeon).", "r²SCAN relaxation of the stack in our DFT code, 10 runs (219 atoms): 166 to 361 s each on 16 vCPUs (AMD EPYC, Intel Xeon)."]}